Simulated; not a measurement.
{"formula": "YTi2TaO8", "space_group": "C2/m", "property": "orbital make-up of the electronic states", "method": {"name": "r²SCAN, with Löwdin's projections of the states", "program": "our DFT code", "known_error": "In our tests on 61 crystals, our DFT code and VASP agreed within 0.05 eV on a centre and 1 point on a share nine times in ten, but another choice of orbitals often changes a share by 10 to 60% of itself, and typically moves a centre by 0.1 eV, or by 0.3 for an early metal's d and 0.7 for a metal's p."}, "notes": ["Our DFT code projects the states on free atoms' orbitals, made orthogonal by Löwdin's method, and our own script averages over energy, so counts and shares are approximate.", "A shell's centre is the mean energy of the middle 80% of its filled states, over all its element's atoms, and its marks are the means around their 10% and 90% points. Its count includes its share of the bonds, so a formally empty shell has one too.", "What a shell has below the lowest energy that is counted, as in the 2s bands of N, O and F, is left out, so its count can be short.", "Energies are from the valence-band top, and states are counted down to −12 eV. A shell may have gaps between its marks, so its centre is a mean and needn't be a level. Weight in a distant band can pull a mark far out, and the centre too.", "The shares of the highest filled and the lowest empty state are means over any states that are degenerate with them. Those within 0.3 eV can differ, since a flatter band nearby can outweigh that state.", "The rest of the states lies in shells that aren't named, such as most elements' outer s, or in no orbital, as between the atoms. Most metals' empty p shells aren't projected on, so their neighbours' counts and shares take in part of that weight.", "The d shell of Y is wide enough to take in part of the neighbours' states, so its weight in the filled states can be too high.", "These states are calculated without spin–orbit coupling, which would split Ta 5d.", "The remaining notes are on the crystal's structure and ground state.", "The gap in r²SCAN is typically 20 to 30% too narrow, by our tests."], "structure": {"cell": {"a": 6.847, "b": 6.554, "c": 6.383, "beta": 91.8}, "sites": [["Y", "2a", 0, 0, 0], ["Ti", "4i", 0.4675, 0, 0.7521], ["Ta", "2c", 0, 0, 0.5], ["O", "4i", 0.296, 0, 0.5141], ["O", "4i", 0.3232, 0, 0.9866], ["O", "8j", 0.001, 0.2073, 0.7235]], "relaxed_in": "r²SCAN", "starting_structure": "a calculated one from the Alexandria database"}, "values": {"filled_shells": {"Y 4d": {"electrons_per_atom": 1.1, "centre_eV": -3.28, "lower_mark_eV": -4.7, "upper_mark_eV": -1.4}, "Ti 3d": {"electrons_per_atom": 1.9, "centre_eV": -3.31, "lower_mark_eV": -4.8, "upper_mark_eV": -1.6}, "Ta 5d": {"electrons_per_atom": 2.3, "centre_eV": -4.02, "lower_mark_eV": -5.1, "upper_mark_eV": -2.1}, "O 2p": {"electrons_per_atom": 4.9, "centre_eV": -2.57, "lower_mark_eV": -4.6, "upper_mark_eV": -0.9}}, "shares_within_0.3_eV_of_the_valence_band_top_percent": {"O 2p": 98, "Ti 3d": 1, "the rest": 1}, "shares_within_0.3_eV_of_the_conduction_band_bottom_percent": {"Ti 3d": 75, "Ta 5d": 13, "O 2p": 7, "Y 4d": 1, "the rest": 3}, "shares_of_the_highest_filled_state_percent": {"O 2p": 99}, "shares_of_the_lowest_empty_state_percent": {"Ti 3d": 73, "Ta 5d": 18, "O 2p": 5, "Y 4d": 2, "the rest": 1}}, "ground_state": {"method": "r²SCAN", "program": "our DFT code", "energy_above_hull_meV_per_atom": 98, "magnetic_order": "none"}, "run_times": {"this_property": ["Our DFT code, r²SCAN single point with density of states (12 atoms, 144 k-points, 1,296-point k-mesh for the density of states): 22 s on 16 vCPUs (AMD EPYC)."]}}